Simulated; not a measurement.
{"formula": "C6H6Li2O6", "space_group": "C2/m", "property": "orbital make-up of the electronic states", "method": {"name": "r²SCAN+rVV10, with Löwdin's projections of the states", "program": "our DFT code", "known_error": "In our tests on 61 crystals, our DFT code and VASP agreed within 0.05 eV on a centre and 1 point on a share nine times in ten, but another choice of orbitals often changes a share by 10 to 60% of itself, and typically moves a centre by 0.1 eV, or by 0.3 for an early metal's d and 0.7 for a metal's p."}, "notes": ["Our DFT code projects the states on free atoms' orbitals, made orthogonal by Löwdin's method, and our own script averages over energy, so counts and shares are approximate.", "A shell's centre is the mean energy of the middle 80% of its filled states, over all its element's atoms, and its marks are the means around their 10% and 90% points. Its count includes its share of the bonds, so a formally empty shell has one too.", "What a shell has below the lowest energy that is counted, as in the 2s bands of N, O and F, is left out, so its count can be short.", "Energies are from the valence-band top, and states are counted down to −12 eV. A shell may have gaps between its marks, so its centre is a mean and needn't be a level. Weight in a distant band can pull a mark far out, and the centre too.", "The shares of the highest filled and the lowest empty state are means over any states that are degenerate with them. Those within 0.3 eV can differ, since a flatter band nearby can outweigh that state.", "The rest of the states lies in shells that aren't named, such as most elements' outer s, or in no orbital, as between the atoms. Most metals' empty p shells aren't projected on, so their neighbours' counts and shares take in part of that weight.", "The remaining notes are on the crystal's structure and ground state.", "The gap in r²SCAN+rVV10 is typically 20 to 30% too narrow, by our tests."], "values": {"filled_shells": {"H 1s": {"electrons_per_atom": 0.5, "centre_eV": -6.96, "lower_mark_eV": -9.5, "upper_mark_eV": -4.0}, "C 2p": {"electrons_per_atom": 2.5, "centre_eV": -5.36, "lower_mark_eV": -9.8, "upper_mark_eV": -0.6}, "O 2p": {"electrons_per_atom": 4.8, "centre_eV": -4.13, "lower_mark_eV": -8.1, "upper_mark_eV": -1.1}}, "shares_within_0.3_eV_of_the_valence_band_top_percent": {"C 2p": 62, "O 2p": 36, "the rest": 1}, "shares_within_0.3_eV_of_the_conduction_band_bottom_percent": {"C 2p": 56, "O 2p": 39, "H 1s": 1, "the rest": 3}, "shares_of_the_highest_filled_state_percent": {"C 2p": 63, "O 2p": 36, "the rest": 1}, "shares_of_the_lowest_empty_state_percent": {"C 2p": 55, "O 2p": 40, "H 1s": 2, "the rest": 3}}, "structure": {"cell": {"a": 15.827, "b": 6.237, "c": 7.889, "beta": 116.31}, "sites": [["Li", "4i", 0.101, 0, 0.0493], ["Li", "4i", 0.2828, 0, 0.9333], ["H", "4i", 0.1649, 0, 0.5212], ["H", "4i", 0.4874, 0, 0.1684], ["H", "8j", 0.175, 0.3175, 0.2933], ["H", "8j", 0.2445, 0.174, 0.2476], ["C", "4i", 0.0165, 0, 0.336], ["C", "4i", 0.0832, 0, 0.6795], ["C", "4i", 0.0948, 0, 0.5143], ["C", "4i", 0.4112, 0, 0.3355], ["C", "4i", 0.4179, 0, 0.5345], ["C", "4i", 0.493, 0, 0.3106], ["O", "4i", 0.0213, 0, 0.1817], ["O", "4i", 0.1491, 0, 0.8456], ["O", "4i", 0.3287, 0, 0.2012], ["O", "4i", 0.3405, 0, 0.5454], ["O", "8j", 0.1857, 0.256, 0.1901]], "relaxed_in": "r²SCAN+rVV10", "starting_structure": "a measured one from the Crystallography Open Database"}, "ground_state": {"method": "r²SCAN+rVV10", "program": "our DFT code", "energy_above_hull_meV_per_atom": 170, "magnetic_order": "none"}, "run_times": {"this_property": ["Our DFT code, r²SCAN+rVV10 single point with density of states (40 atoms, 100 k-points, 800-point k-mesh for the density of states): 61 s on 16 vCPUs (AMD EPYC)."]}}